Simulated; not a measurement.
{"formula": "Ba4RhGa3", "space_group": "Pmm2", "property": "orbital make-up of the electronic states", "method": {"name": "r²SCAN, with Löwdin's projections of the states", "program": "our DFT code", "known_error": "In our tests on 61 crystals, our DFT code and VASP agreed within 0.05 eV on a centre and 1 point on a share nine times in ten, but another choice of orbitals often changes a share by 10 to 60% of itself, and typically moves a centre by 0.1 eV, or by 0.3 for an early metal's d and 0.7 for a metal's p."}, "notes": ["Our DFT code projects the states on free atoms' orbitals, made orthogonal by Löwdin's method, and our own script averages over energy, so counts and shares are approximate.", "A shell's centre is the mean energy of the middle 80% of its filled states, over all its element's atoms, and its marks are the means around their 10% and 90% points. Its count includes its share of the bonds, so a formally empty shell has one too.", "Energies are from the Fermi level, and states are counted down to −12 eV, or −17 for Ba 5p, Ga 4s and Ga 4p. A shell may have gaps between its marks, so its centre is a mean and needn't be a level. Weight in a distant band can pull a mark far out, and the centre too.", "Densities of states are of both spins, and are converged to about 5%, except beside narrow peaks and in dips. Those at the Fermi level are averaged over about 0.1 eV, so beside a steep edge they take in its tail.", "The rest of the states lies in shells that aren't named, such as most elements' outer s, or in no orbital, as between the atoms. Most metals' empty p shells aren't projected on, so their neighbours' counts and shares take in part of that weight.", "The empty d shell of Ba is projected on for the shares, and not for the counts.", "The d shell of Ba is wide enough to take in part of the neighbours' states, so its weight at the Fermi level can be too high.", "These states are calculated without spin–orbit coupling, which would split Ba 5p."], "values": {"filled_shells": {"Ba 5p": {"electrons_per_atom": 5.9, "centre_eV": -14.16, "lower_mark_eV": -14.5, "upper_mark_eV": -13.9}, "Rh 4d": {"electrons_per_atom": 8.7, "centre_eV": -1.94, "lower_mark_eV": -2.6, "upper_mark_eV": -1.2}, "Ga 4s": {"electrons_per_atom": 1.4, "centre_eV": -5.99, "lower_mark_eV": -7.5, "upper_mark_eV": -2.9}, "Ga 4p": {"electrons_per_atom": 2.8, "centre_eV": -1.63, "lower_mark_eV": -6.4, "upper_mark_eV": -0.3}}, "states_at_the_fermi_level_per_eV_per_atom": 0.76, "mean_states_per_eV_per_atom_in_ranges_from_the_fermi_level": {"−1.5 to 0 eV": 0.7, "−0.3 to 0 eV": 0.67, "0 to 0.3 eV": 1.06, "0 to 1.5 eV": 0.96}, "shares_at_the_fermi_level_percent": {"Ba 5d": 43, "Ga 4p": 39, "Rh 4d": 7, "Ga 4s": 1, "the rest": 9}, "states_at_the_fermi_level_per_eV_per_atom_of_its_element": {"Ba 5d": 0.66, "Rh 4d": 0.44, "Ga 4s": 0.024, "Ga 4p": 0.79}}, "structure": {"cell": {"a": 4.502, "b": 5.002, "c": 11.992}, "sites": [["Ba", "1a", 0, 0, 0], ["Ba", "1b", 0, 0.5, 0.4791], ["Ba", "1c", 0.5, 0, 0.7061], ["Ba", "1d", 0.5, 0.5, 0.2038], ["Rh", "1a", 0, 0, 0.307], ["Ga", "1b", 0, 0.5, 0.7978], ["Ga", "1c", 0.5, 0, 0.3939], ["Ga", "1d", 0.5, 0.5, 0.9061]], "relaxed_in": "r²SCAN", "starting_structure": "a calculated one from the Alexandria database"}, "ground_state": {"method": "r²SCAN", "program": "our DFT code", "energy_above_hull_meV_per_atom": 59, "magnetic_order": "none"}, "notes_on_the_results": {"notes": ["Within 1.5 eV of the Fermi level the density of states, per eV and atom and averaged over about 0.1 eV, is highest (1.15) at +1.20 eV. Within 1.5 eV of the Fermi level it is lowest (0.56) at −0.50 eV."]}, "run_times": {"this_property": ["Our DFT code, r²SCAN single point with density of states, 2 runs (8 atoms, 168 k-points, 1,170-point k-mesh for the density of states): 50 to 60 s each on 16 vCPUs (AMD EPYC).", "Of these, the runs added for the analysis of the shells (methods run: r²SCAN) used 13 vCPU-minutes.", "Of these, the runs added for the analysis of the Fermi level (methods run: r²SCAN) used 16 vCPU-minutes.", "A calculation may also rest on runs that weren't added for it."]}}